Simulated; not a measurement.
{"formula": "SnO2Se2Cl8", "space_group": "C2/c", "property": "refractive index and optical absorption", "method": {"name": "r²SCAN+rVV10 by independent particles, moved to HSE06's gap, without excitons, local fields, phonons or spin–orbit coupling", "program": "dft", "known_error": "In our tests on three crystals of molecules or rare-gas atoms the refractive index was 6 to 9% too high, partly because their relaxed cells are denser than the measured ones."}, "notes": ["Local fields, which are strong in a molecule or a molecular ion, would lower the index most along its bonds, and can halve the birefringence.", "The onsets rest on HSE06's gap, which is too narrow in such crystals, and leave out excitons, which lower a real edge and so take back much of that error, or reverse it. In our two tests, that gap lay 0.3 and 0.4 eV above the measured edge of absorption.", "The remaining notes are on the crystal's structure and ground state.", "In a crystal of molecules, the gap in r²SCAN+rVV10 was typically 35 to 45% narrower than by G₀W₀ in our tests."], "structure": {"cell": {"a": 9.008, "b": 9.114, "c": 16.204, "beta": 94.36}, "sites": [["Sn", "4e", 0, 0.1966, 0.25], ["O", "8f", 0.0001, 0.0169, 0.3371], ["Se", "8f", 0.1597, 0.0666, 0.8684], ["Cl", "8f", 0.0102, 0.366, 0.3617], ["Cl", "8f", 0.0661, 0.2488, 0.9329], ["Cl", "8f", 0.2378, 0.0606, 0.4772], ["Cl", "8f", 0.2681, 0.1631, 0.2578]], "relaxed_in": "r²SCAN+rVV10", "starting_structure": "a calculated one from the Materials Project"}, "values": {"refractive_index_at_long_wavelengths": 1.9, "electronic_permittivity": 3.6, "refractive_index_at_589_nm": 1.95, "refractive_index_at_589_nm_by_polarisation": {"at 19° from a": 1.87, "at 23° from c": 1.99, "along b": 2.01}, "birefringence_at_long_wavelengths": 0.123, "birefringence_at_589_nm": 0.143, "abbe_number": 21, "onset_of_direct_absorption_at_1_per_μm_eV": 4.25, "onset_above_band_gap_eV": 0.22, "onset_of_direct_absorption_at_10_per_μm_eV": 4.5, "direct_absorption_at_589_nm_per_μm": 0, "efficiency_of_an_ideal_solar_cell_0.5_μm_thick_by_direct_absorption_percent": 0.0}, "ground_state": {"method": "r²SCAN+rVV10", "program": "dft", "energy_above_hull_meV_per_atom": 0, "magnetic_order": "none"}, "notes_on_the_results": {"notes": ["Every transition is moved up by 0.89 eV, which makes the least direct gap 4.16 eV, as in HSE06. The band gap in HSE06 is 4.03 eV, and without phonons nothing is absorbed between the two.", "The transition across r²SCAN+rVV10's least direct gap, at Γ, is weak: its Kane energy 2|p|²/m is 0.25 eV, as a mean over polarisations. The first transition at that point whose mean Kane energy is 1 eV or more lies 0.83 eV higher.", "Some polarisation reaches 1 per μm at 4.18 eV, and at 4.29 eV all of them do, a spread of 0.11 eV. The first polarisation lies at 17° from c and the last along b, 90° apart.", "Up to 11 eV, the mean ε₂, smoothed by 0.1 eV, has peaks of 4.6 at 5.1 eV, 4.1 at 6.9 eV and 4.4 at 9.8 eV."]}, "run_times": {"this_property": ["HSE06 single point with band energies (26 atoms, 9 k-points, bands at 7 k-points): 27 s on 16 vCPUs (AMD EPYC).", "r²SCAN+rVV10 single point with independent-particle optics (26 atoms, 30 k-points, 234 bands, k·p interpolation between the k-points): 37 s on 16 vCPUs (AMD EPYC).", "r²SCAN+rVV10 single point with independent-particle optics (26 atoms, 30 k-points, 1 k-point for the optics, 53 empty bands): 18 s on 16 vCPUs (AMD EPYC).", "Together these used 22 vCPU-minutes."]}}